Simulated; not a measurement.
{"formula": "La5Pt5Au2", "space_group": "C2/m", "property": "Bader charges", "method": {"name": "r²SCAN, with Bader's analysis of the density", "program": "our DFT code", "known_error": "In our tests on over 100 crystals, our DFT code's and VASP's mean charges of an element differed by 0.01 e in the median, and by about 0.3 e at most, in perchlorates, where our DFT code's match a calculation with all the electrons."}, "notes": ["Sites are numbered by element in the order of the structure's list, and are given only where an element's atoms differ by 0.05 e or more.", "A Bader charge is not an oxidation state: in a salt it's usually smaller, and in an alloy it also counts how the atoms share the space.", "Our own script averages the atoms' charges, and gives any maximum of the density on a bond between two like atoms of a non-metal or metalloid to those atoms.", "Electrons between the atoms, as in an electride, count as an atom's unless the density has a maximum there.", "The values leave out spin–orbit coupling."], "structure": {"cell": {"a": 15.59, "b": 4.13, "c": 11.407, "beta": 126.38}, "sites": [["La", "2a", 0, 0, 0], ["La", "4i", 0.1013, 0, 0.4224], ["La", "4i", 0.1916, 0, 0.8249], ["Pt", "2d", 0, 0.5, 0.5], ["Pt", "4i", 0.2836, 0, 0.3439], ["Pt", "4i", 0.4186, 0, 0.1183], ["Au", "4i", 0.3617, 0, 0.7474]], "relaxed_in": "r²SCAN", "starting_structure": "a calculated one from the Alexandria database"}, "values": {"mean_charges_e": {"La": 1.59, "Pt": -1.25, "Au": -0.85}, "charges_of_unlike_sites_e": {"La1": 1.64, "La2": 1.61, "La3": 1.54, "Pt1": -1.13, "Pt2": -1.09, "Pt3": -1.47}, "mean_basin_volumes_Å3": {"La": 21.5, "Pt": 27.9, "Au": 24.5}}, "ground_state": {"method": "r²SCAN", "program": "our DFT code", "energy_above_hull_meV_per_atom": 46, "magnetic_order": "none"}, "run_times": {"this_property": ["Our DFT code, r²SCAN single point with Bader charges (12 atoms, 300 k-points): 45 s on 16 vCPUs (Intel Xeon)."]}}